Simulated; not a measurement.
{"formula": "Sr3Ni2O5", "space_group": "Immm", "property": "electronic permittivity and Born charges", "method": {"name": "HSE06 perturbation theory, with the ions held, on the structure from r²SCAN+U (U = 2.4 eV on Ni)", "program": "dft", "known_error": "In our tests of HSE06 on 19 crystals without moments, the electronic permittivity was typically 2% from the measured one, and at worst 35% too low."}, "notes": ["The indices and the reflectance, at normal incidence, hold well below the gap and above the vibrations, and the polarisability is by Clausius and Mossotti's relation. A single permittivity is a mean over directions, and the single index and the reflectance follow from the mean electronic permittivity. The principal indices are listed lowest first, and the birefringence is their spread.", "Tensors have x along a and y in the plane of a and b, and a Born tensor is that of the atom at its site's listed position, with a row for each direction of the field. An element's sites are numbered in the structure's order.", "The structure's stability wasn't tested in HSE06.", "The remaining notes are on the crystal's structure and ground state.", "In a compound of low-spin Fe, Co or Ni without moments, the gap in r²SCAN+U can be too wide as well as too narrow."], "caution": "Some of these results are doubtful; see the notes after them.", "values": {"electronic_permittivity": 4.38, "refractive_index": 2.09, "principal_refractive_indices": [1.977, 2.149, 2.149], "birefringence": 0.172, "reflectance_below_the_gap": 0.125, "electronic_polarisability_Å3_per_formula_unit": 17.1, "electronic_permittivity_tensor": [[3.91, 0, 0], [0, 4.62, 0], [0, 0, 4.62]], "born_charges_e": [{"site": "Sr1", "mean": 2.49, "tensor": [[3.05, 0, 0], [0, 2.34, 0], [0, 0, 2.1]]}, {"site": "Sr2", "mean": 2.56, "tensor": [[2.69, 0, 0], [0, 2.31, 0], [0, 0, 2.69]]}, {"site": "Ni", "mean": 1.77, "tensor": [[-0.21, 0, 0], [0, 2.95, 0], [0, 0, 2.58]]}, {"site": "O1", "mean": -2.26, "tensor": [[-1.5, 0, 0], [0, -1.76, 0], [0, 0, -3.52]]}, {"site": "O2", "mean": -2.21, "tensor": [[-1.79, 0, 0], [0, -1.8, 0], [0, 0, -3.04]]}, {"site": "O3", "mean": -2.25, "tensor": [[-1.47, 0, 0], [0, -3.75, 0], [0, 0, -1.52]]}]}, "structure": {"cell": {"a": 3.545, "b": 3.801, "c": 20.118}, "sites": [["Sr", "2a", 0, 0, 0], ["Sr", "4i", 0, 0, 0.1849], ["Ni", "4i", 0, 0, 0.4043], ["O", "2c", 0.5, 0.5, 0], ["O", "4i", 0, 0, 0.3104], ["O", "4j", 0.5, 0, 0.0951]], "relaxed_in": "r²SCAN+U (U = 2.4 eV on Ni)", "starting_structure": "a calculated one from the Open Quantum Materials Database"}, "ground_state": {"method": "r²SCAN+U", "program": "dft", "energy_above_hull_meV_per_atom": 96, "magnetic_order": "none"}, "notes_on_the_results": {"notes": ["The field's first k-mesh was too coarse, so HSE06's response is from a finer one.", "Where the gap without exact exchange is narrow or closed, as it is here, HSE06's electronic permittivity can be far off."]}, "run_times": {"this_property": ["HSE06 single point (10 atoms, 60 k-points): 14 s on 16 vCPUs (AMD EPYC).", "HSE06 DFPT permittivity and Born charges with their ground state (10 atoms, 60 k-points): 3.7 h on 16 vCPUs (AMD EPYC).", "HSE06 DFPT permittivity and Born charges with their ground state (10 atoms, 240 k-points): 1.8 h on 32 vCPUs (AMD EPYC).", "r²SCAN DFPT permittivity and Born charges with their ground state (10 atoms, 60 k-points): 2.1 min on 4 vCPUs (AMD EPYC).", "Together these used 118 vCPU-hours."]}}